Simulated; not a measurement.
{"material": "amorphous SiO₂/largely crystalline HfO₂ with an oxide layer of 50% Ta and 50% Y, at 3.6×10¹⁴ cations/cm²", "family": "thinner and thicker dipole layers between amorphous silica and largely crystalline hafnia", "design": {"dopant": "Y", "codopant": "Ta", "share": 50, "cations": 4}, "added_cations_1e14_per_cm2": {"Ta": 1.81, "Y": 1.81}, "method": "Learned potentials made this structure. NEP89 quenched the two films, and PET-MAD relaxed them, and then, with every mass set to 25 u, melted the middle of the stack at 5000 K, held it at 3200 K for 4.5 ps, cooled it to 1400 K in 9 ps and then to 100 K, and relaxed it. r²SCAN at 500 eV (PAW, Γ point, dipole correction) then relaxed it for up to 12 steps, towards 0.12 eV/Å. Atoms tagged 0 stayed where the potentials put them, and those tagged 2 moved as one body. The undoped stacks' and crystalline oxides' values were calculated beforehand in the DFT code, with the same PAW files. A threshold shift is the vacuum step of a blank, which is the same stack with a layer of HfO₂, less this stack's. The blank's layer has as many cations as this one. What HSE06 adds to the blank is taken from a blank with eight. No cell was tested for whether bonds still join the silica to the hafnia.", "check_against_measurements": "At this dose the method failed its check. With La, Al and Y, mean shifts from the blank were 0.165 V off, where predicting no shift gives 0.166, though the three came out in the measured order. From the stack with no layer, which wasn't the check's zero, they were 0.05 V off. The measured values were interpolated or scaled from other doses, and the other elements and quantities are unchecked at this one. Measured with Ta alone, in other stacks: about +0.1 V from a cap of unknown dose (Sato et al., VLSI Symposium 2008). Measured with Y alone, in other stacks: −0.14 V for 0.1 nm of its oxide, and −0.22 V for 0.7 nm (Zheng et al., IEEE Transactions on Electron Devices, 2022).", "limits": "There is no silicon channel, gate metal or fixed charge, and the layer was put at the interface by hand. The potentials have no explicit long-range electrostatics. PET-MAD's energies favour large dipoles more than r²SCAN's do, so it probably exaggerates differences between layers. The slab's free faces can set its gap. The melt's height is fixed by an assumed volume for each oxide, which the added thickness mostly repeats.", "note": "This is one small glass. Its step scatters from glass to glass by 0.6 to 1.2 V, depending on the layer, so only the mean of many is a prediction. A state's shares are as the DFT code divides it among the atoms, and another division would give other shares.", "zero_of_the_shifts": "The blank only adds HfO₂ to HfO₂, which should shift nothing, yet its vacuum step lies 0.21 ± 0.05 V from that of the stack with no layer, for an unknown cause. So the zero of these shifts is unsure by about that much, and those from the blank were mostly more negative than the measured ones. This layer's mean shift is negative from the blank and positive from the stack with no layer, so the calculation doesn't show which way it moves a threshold.", "threshold_shift_of_all_cells_V": {"mean": -0.13, "standard_error": 0.082, "cells": 127, "mean_from_the_stack_with_no_layer": 0.084}, "r2SCAN": {"vacuum_step_hafnia_less_silica_eV": -1.492, "slab_gap_eV": 3.956, "highest_filled_state_shares": {"Si": 0.02, "O": 0.94, "Hf": 0.0, "Ta": 0.0, "Y": 0.03}, "lowest_empty_state_shares": {"Si": 0.01, "O": 0.4, "Hf": 0.33, "Ta": 0.25, "Y": 0.02}, "threshold_shift_V": 0.171, "largest_force_left_eV_per_angstrom": 0.086, "dopants": {"Ta": {"effective_coordination_number": 4.82, "oxygen_bond_angstrom": 1.931, "share_of_its_oxygens_on_Si": 0.45, "share_of_its_oxygens_on_Hf": 0.55}, "Y": {"effective_coordination_number": 4.68, "oxygen_bond_angstrom": 2.208, "share_of_its_oxygens_on_Si": 0.7, "share_of_its_oxygens_on_Hf": 0.3}}, "Si_O_Si_bridges": 42, "oxygens_on_one_Si": 12, "O_O_bonds": 0}, "structure_from_the_learned_potentials": {"cell_angstrom": [10.5, 10.5, 28.0], "elements": "Si Si O O O O Si Si O Si Si Si O O Si O O O O O Si Si Si O Si Si O O Si Si O Si O O O O O Si Si O O O O O O O O O O O Si O Si O O O Si O O O Si O O O O O O O O Si Si O O O O O Hf Hf Hf O O O Hf O O O O O Hf O Hf O Hf O O O O Hf O O Hf O Hf Hf Hf O O Hf Hf O Hf O O O O O Hf O O O O O Hf Hf Hf O Hf O Hf O O O O O O Hf O O O O O Hf O Hf Ta Ta O O O Y O O Y O O O", "tags": "111011101000100000101010100111110001000011100110010010100101111001100101112111111212122221212121122212221112112222121112212121122211112222221121111111111111", "positions_angstrom": [[1.476, 0.529, 12.098], [8.19, 0.985, 9.251], [2.184, 5.802, 9.614], [2.651, 1.291, 7.223], [9.982, 4.02, 17.9], [7.047, 6.582, 12.644], [3.236, 7.992, 15.276], [8.625, 1.405, 6.113], [8.107, 8.195, 14.594], [2.862, 2.906, 7.153], [1.826, 6.92, 8.506], [10.411, 3.842, 6.064], [3.274, 3.456, 13.258], [6.499, 3.457, 7.387], [7.624, 4.631, 7.431], [4.256, 3.054, 6.232], [7.015, 5.874, 6.607], [8.949, 10.359, 5.691], [6.355, 8.859, 12.44], [7.37, 8.236, 5.565], [9.326, 10.061, 11.91], [3.783, 0.12, 7.26], [2.87, 4.374, 10.003], [3.461, 9.398, 6.229], [7.416, 7.901, 11.662], [7.291, 8.768, 8.771], [8.755, 1.414, 7.757], [9.902, 2.915, 15.371], [9.739, 4.279, 14.508], [8.203, 3.839, 10.16], [9.755, 3.625, 10.572], [4.531, 3.379, 12.28], [2.096, 7.242, 5.36], [6.136, 8.044, 7.881], [7.091, 1.838, 5.627], [4.993, 1.851, 12.013], [9.135, 4.276, 6.976], [0.604, 6.722, 5.847], [6.324, 7.329, 6.418], [3.176, 3.6, 8.612], [0.58, 1.856, 12.162], [0.387, 9.867, 12.304], [7.604, 2.368, 9.828], [7.843, 4.937, 8.994], [9.776, 2.42, 5.482], [7.206, 7.822, 10.086], [1.669, 8.367, 9.301], [1.421, 3.504, 6.647], [3.222, 7.095, 7.683], [7.504, 4.41, 11.456], [3.409, 7.758, 6.205], [8.639, 8.682, 7.812], [7.107, 4.893, 12.906], [4.869, 7.239, 5.696], [3.813, 8.782, 11.012], [10.0, 7.893, 5.582], [8.78, 8.806, 6.164], [2.23, 0.238, 10.689], [7.026, 10.352, 9.019], [8.189, 4.584, 14.042], [0.402, 3.402, 11.713], [5.652, 4.281, 13.169], [1.744, 3.699, 10.917], [5.224, 0.85, 7.036], [3.758, 9.966, 8.721], [0.084, 4.227, 13.076], [4.226, 4.272, 10.896], [0.204, 5.249, 5.227], [0.657, 6.54, 7.465], [2.828, 9.373, 9.914], [5.748, 2.313, 6.515], [9.13, 0.304, 10.434], [2.63, 0.461, 13.302], [6.812, 9.664, 19.128], [7.914, 2.56, 22.768], [7.173, 4.608, 17.108], [5.715, 5.914, 17.214], [3.227, 4.285, 18.618], [2.919, 7.807, 18.65], [4.276, 8.419, 14.058], [1.931, 0.7, 17.166], [2.664, 6.065, 22.761], [8.209, 4.418, 18.7], [10.355, 2.563, 22.711], [6.71, 7.88, 17.279], [7.916, 6.059, 22.763], [2.657, 9.564, 22.765], [10.309, 7.816, 20.754], [9.06, 7.812, 22.34], [10.073, 9.983, 15.677], [6.473, 9.56, 21.24], [1.653, 2.556, 19.076], [9.061, 0.809, 22.343], [9.32, 9.276, 18.468], [7.586, 4.307, 20.951], [1.854, 4.345, 17.069], [4.127, 9.705, 18.557], [3.807, 0.811, 22.341], [5.059, 0.81, 20.756], [7.588, 0.808, 20.954], [0.602, 2.587, 17.004], [5.06, 7.809, 20.754], [3.807, 7.813, 22.338], [3.81, 4.312, 22.342], [7.993, 7.819, 18.821], [4.182, 2.503, 18.715], [7.404, 0.378, 16.918], [1.224, 6.065, 21.234], [5.668, 9.67, 17.212], [4.165, 6.184, 18.675], [6.474, 6.059, 21.239], [7.587, 7.812, 20.952], [5.059, 4.311, 20.758], [10.311, 0.811, 20.755], [9.267, 6.391, 18.309], [10.356, 6.064, 22.708], [0.433, 5.856, 17.312], [1.294, 7.769, 17.357], [7.532, 2.534, 19.13], [2.337, 7.816, 20.946], [2.339, 0.815, 20.949], [1.656, 9.576, 19.183], [6.473, 2.557, 21.241], [8.271, 0.715, 18.711], [1.221, 9.565, 21.235], [6.848, 6.048, 19.179], [3.085, 0.94, 18.947], [10.351, 9.565, 22.71], [1.224, 2.564, 21.237], [2.662, 2.564, 22.766], [6.195, 9.596, 15.163], [2.21, 9.292, 15.429], [4.376, 4.463, 16.869], [4.094, 8.014, 16.718], [5.098, 9.56, 22.708], [9.061, 4.309, 22.338], [5.104, 2.56, 22.714], [5.106, 6.064, 22.714], [7.909, 9.561, 22.773], [2.338, 4.314, 20.951], [1.686, 6.012, 19.112], [8.273, 10.137, 15.011], [10.31, 4.31, 20.752], [0.476, 9.667, 17.39], [6.264, 7.882, 14.278], [2.766, 0.656, 15.306], [8.511, 0.259, 13.129], [10.321, 5.483, 15.437], [8.892, 8.486, 11.816], [3.091, 4.467, 15.081], [2.598, 6.562, 15.068], [2.048, 2.383, 15.406], [4.603, 10.24, 12.308], [9.998, 1.134, 17.852], [5.802, 6.343, 15.182], [4.408, 0.62, 16.049]]}, "structure_after_r2SCAN": {"cell_angstrom": [10.5, 10.5, 28.0], "elements": "Si Si O O O O Si Si O Si Si Si O O Si O O O O O Si Si Si O Si Si O O Si Si O Si O O O O O Si Si O O O O O O O O O O O Si O Si O O O Si O O O Si O O O O O O O O Si Si O O O O O Hf Hf Hf O O O Hf O O O O O Hf O Hf O Hf O O O O Hf O O Hf O Hf Hf Hf O O Hf Hf O Hf O O O O O Hf O O O O O Hf Hf Hf O Hf O Hf O O O O O O Hf O O O O O Hf O Hf Ta Ta O O O Y O O Y O O O", "tags": "111011101000100000101010100111110001000011100110010010100101111001100101112111111212122221212121122212221112112222121112212121122211112222221121111111111111", "positions_angstrom": [[1.345, 0.646, 11.965], [8.178, 1.001, 9.236], [2.145, 5.81, 9.617], [2.651, 1.291, 7.223], [9.676, 4.422, 17.733], [6.916, 6.723, 12.601], [2.97, 8.372, 15.11], [8.625, 1.405, 6.113], [7.851, 8.491, 14.599], [2.862, 2.906, 7.153], [1.826, 6.92, 8.506], [10.411, 3.842, 6.064], [3.217, 3.622, 13.293], [6.499, 3.457, 7.387], [7.624, 4.631, 7.431], [4.256, 3.054, 6.232], [7.015, 5.874, 6.607], [8.949, 10.359, 5.691], [6.235, 8.994, 12.31], [7.37, 8.236, 5.565], [9.26, 10.154, 11.876], [3.783, 0.12, 7.26], [2.844, 4.392, 9.987], [3.461, 9.398, 6.229], [7.34, 8.003, 11.641], [7.291, 8.768, 8.771], [8.755, 1.414, 7.757], [9.633, 3.132, 15.261], [9.617, 4.484, 14.379], [8.166, 3.863, 10.161], [9.74, 3.737, 10.477], [4.465, 3.533, 12.303], [2.096, 7.242, 5.36], [6.136, 8.044, 7.881], [7.091, 1.838, 5.627], [4.934, 2.018, 12.027], [9.135, 4.276, 6.976], [0.604, 6.722, 5.847], [6.324, 7.329, 6.418], [3.176, 3.6, 8.612], [0.399, 1.939, 12.078], [0.311, 9.963, 12.301], [7.593, 2.375, 9.85], [7.843, 4.937, 8.994], [9.776, 2.42, 5.482], [7.232, 7.821, 10.071], [1.638, 8.383, 9.258], [1.421, 3.504, 6.647], [3.222, 7.095, 7.683], [7.477, 4.468, 11.45], [3.409, 7.758, 6.205], [8.639, 8.682, 7.812], [7.01, 5.058, 12.837], [4.869, 7.239, 5.696], [3.637, 8.951, 11.075], [10.0, 7.893, 5.582], [8.78, 8.806, 6.164], [2.018, 0.341, 10.518], [7.026, 10.352, 9.019], [8.083, 4.838, 13.984], [0.338, 3.492, 11.643], [5.582, 4.442, 13.141], [1.734, 3.688, 10.904], [5.224, 0.85, 7.036], [3.758, 9.966, 8.721], [0.001, 4.354, 12.978], [4.178, 4.386, 10.9], [0.204, 5.249, 5.227], [0.657, 6.54, 7.465], [2.728, 9.455, 9.879], [5.748, 2.313, 6.515], [9.154, 0.315, 10.365], [2.513, 0.738, 13.135], [6.483, 10.059, 18.943], [7.594, 2.968, 22.595], [6.853, 4.974, 16.948], [5.397, 6.283, 17.061], [2.925, 4.682, 18.495], [2.618, 8.213, 18.478], [4.07, 8.707, 13.925], [1.639, 1.072, 17.003], [2.344, 6.472, 22.589], [7.9, 4.818, 18.523], [10.035, 2.971, 22.538], [6.4, 8.268, 17.081], [7.596, 6.466, 22.59], [2.337, 9.972, 22.592], [9.989, 8.223, 20.581], [8.74, 8.22, 22.168], [9.786, 10.293, 15.55], [6.153, 9.968, 21.068], [1.341, 2.94, 18.932], [8.741, 1.217, 22.17], [9.0, 9.678, 18.357], [7.266, 4.714, 20.778], [1.57, 4.72, 16.968], [3.83, 10.103, 18.377], [3.487, 1.219, 22.168], [4.739, 1.218, 20.583], [7.269, 1.215, 20.782], [0.33, 2.957, 16.901], [4.74, 8.217, 20.581], [3.487, 8.22, 22.165], [3.49, 4.72, 22.169], [7.666, 8.215, 18.636], [3.869, 2.902, 18.563], [7.11, 0.749, 16.734], [0.904, 6.472, 21.062], [5.363, 10.056, 17.012], [3.85, 6.59, 18.536], [6.154, 6.466, 21.067], [7.268, 8.219, 20.78], [4.739, 4.718, 20.585], [9.991, 1.219, 20.582], [8.938, 6.808, 18.058], [10.036, 6.472, 22.535], [0.149, 6.242, 17.151], [1.001, 8.175, 17.197], [7.225, 2.936, 18.962], [2.017, 8.223, 20.774], [2.019, 1.222, 20.776], [1.369, 9.98, 19.03], [6.153, 2.965, 21.068], [7.945, 1.11, 18.537], [0.901, 9.972, 21.062], [6.539, 6.45, 19.007], [2.785, 1.327, 18.785], [10.032, 9.972, 22.537], [0.904, 2.971, 21.064], [2.342, 2.972, 22.594], [5.922, 9.955, 14.928], [1.983, 9.696, 15.242], [4.05, 4.856, 16.73], [3.809, 8.399, 16.562], [4.778, 9.968, 22.535], [8.741, 4.716, 22.165], [4.784, 2.968, 22.542], [4.786, 6.472, 22.541], [7.589, 9.968, 22.6], [2.018, 4.721, 20.778], [1.356, 6.413, 18.948], [8.005, 10.474, 14.874], [9.99, 4.717, 20.579], [0.156, 10.067, 17.279], [6.047, 8.151, 14.174], [2.512, 1.062, 15.126], [8.37, 0.446, 12.976], [10.253, 5.694, 15.251], [8.801, 8.588, 11.869], [2.744, 4.842, 14.955], [2.308, 6.95, 14.931], [1.744, 2.766, 15.287], [4.512, 10.431, 12.296], [9.694, 1.51, 17.722], [5.487, 6.627, 15.041], [4.146, 1.01, 15.889]]}, "run_times": ["melt and quench of 2 cells with the learned potential PET-MAD, 64 runs (156 atoms): 2,221 to 5,518 s each on 4 vCPUs (AMD EPYC, Intel Xeon).", "r²SCAN relaxation, 127 runs (156 atoms): 96 to 543 s each on 16 vCPUs (AMD EPYC, Intel Xeon).", "HSE06 single point, 4 runs (156 atoms): 345 to 803 s each on 16 vCPUs (AMD EPYC, Intel Xeon)."]}